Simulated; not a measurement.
{"formula": "Gd2Ru2O7", "space_group": "Fd-3m", "property": "electric field gradients and quadrupole couplings", "method": {"name": "r²SCAN", "program": "dft", "known_error": "In our tests on 74 crystals, none a known magnet or with a U, 83 quadrupole couplings lay typically 10% from the measured ones, but small ones can be far off, and in four salts with nearly degenerate d orbitals Fe's Mössbauer splittings were mostly 1.6 to 3 times too large."}, "notes": ["The gradients are for atoms at rest. Vzz is the tensor's principal value of largest size. A coupling is the size of eQVzz/h, for the isotope's tabulated quadrupole moment Q (Stone, IAEA, INDC(NDS)-0833, 2021). A site's number counts its element's sites in the structure's order.", "Spin–orbit coupling is left out, which can move the gradients at and beside Gd. In our tests it moved some heavy elements' by next to nothing, and Bi's in Bi₂Se₃ by over half.", "The gradient at Gd is less sure than the known error says: in our tests on three metals, Gd's was 0.4 to 1.6 times the measured one.", "The remaining notes are on the crystal's structure and ground state.", "r²SCAN can choose the wrong magnetic order, or give one to a crystal that really has none."], "caution": "The crystal's structure or ground state is in some doubt; see the notes after the results.", "values": {"sites": {"Gd": {"Vzz_1e21_V_per_m2": -23.9, "asymmetry": 0.07, "isotope": "155Gd", "quadrupole_coupling_size_MHz": 733, "highest_NQR_line_MHz": 367}, "Ru": {"Vzz_1e21_V_per_m2": -16.4, "asymmetry": 0.07, "isotope": "101Ru", "quadrupole_coupling_size_MHz": 182, "highest_NQR_line_MHz": 54.7}, "O1": {"Vzz_1e21_V_per_m2": -0.093, "asymmetry": 0.03, "Vzz_axis": "along ⟨100⟩", "isotope": "17O", "quadrupole_coupling_size_MHz": 0.058, "highest_NQR_line_MHz": 0.017}, "O2": {"Vzz_1e21_V_per_m2": 6.09, "asymmetry": 0.52, "Vzz_axis": "along ⟨110⟩", "isotope": "17O", "quadrupole_coupling_size_MHz": 3.77, "highest_NQR_line_MHz": 1.08}}}, "structure": {"origin_choice": 2, "cell": {"a": 10.233}, "sites": [["Gd", "16c", 0, 0, 0], ["Ru", "16d", 0.5, 0.5, 0.5], ["O", "8a", 0.125, 0.125, 0.125], ["O", "48f", 0.416, 0.125, 0.125]], "relaxed_in": "r²SCAN", "starting_structure": "a calculated one from the Materials Project"}, "ground_state": {"method": "r²SCAN", "program": "dft", "energy_above_hull_meV_per_atom": 0, "magnetic_order": "antiferromagnetic", "kind_of_order_is_decided_in_this_method": false}, "notes_on_the_results": {"notes": ["By Löwdin's projections, O1's p orbital along the axis of Vzz holds 1.65 electrons, and the two across it 1.65 each on average; O2's p orbital along the axis of Vzz holds 1.55 electrons, and the two across it 1.70 each on average. These counts move charge from anions to cations, so they compare only between sites with like neighbours, and to about 0.03 electron. So small an imbalance says little about the gradient.", "The structure's symmetry would allow no gradient at O1, but the magnetic order, or a distortion too slight to be shown, breaks that symmetry.", "The gradients are those of the magnetic state, whose order, uneven filling of the orbitals or slight distortion can give a site a gradient or an asymmetry that the structure's symmetry forbids. Where it makes a site's atoms differ, the largest is given. Vzz runs from +5.86 to +6.09 at O2. An NQR line leaves out the hyperfine field of that order, which would split it.", "The remaining notes are on the crystal's structure and ground state.", "The magnetic order is undecided, since the states that were compared may fill their orbitals differently.", "In its magnetic order, a distortion shifts atoms by up to 0.02 Å, which is averaged out in the structure that is given.", "Without a U, the gap in r²SCAN of a compound with moments on an open d shell can be several times too narrow.", "The ground state leaves out spin–orbit coupling, which is strong on Ru, and can change or remove the moments, and with them the order and any gap."]}, "run_times": {"this_property": ["r²SCAN single point with electric field gradients (44 atoms, 216 k-points, spin-polarised): 7.2 min on 16 vCPUs (Intel Xeon).", "r²SCAN single point (44 atoms, 216 k-points, spin-polarised): 6.7 min on 16 vCPUs (Intel Xeon).", "Together these used 3.7 vCPU-hours."]}}